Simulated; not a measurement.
{"step": "Al(CH3)3* → Al(CH3)2* + CH3*", "covered_by": "Sc*, 12 in the cell, or 10.3 a nm²", "face": "Al₃Sc(111)", "about": "Part of a network of reactions for the thermal atomic layer deposition of Al3Sc on itself. The slab was cut from the crystal at rev-vdW-DF2's lattice (a = 4.094 Å), and is 7.3 Å thick, with its lowest 50% of atoms held and Al and Sc outermost. In rev-vdW-DF2 it had the lowest surface energy of 9 endings of 5 low-index faces that aren't polar, each in its smallest cell, at chemical potentials midway between those of the film's equilibria with its two neighbouring solids. In rev-vdW-DF2's tests of this slab with Cl, CO and an adatom, a finer k-mesh than the energies' moved an energy of adsorption by up to 0.03 eV (2.3%), a wider cell (where the site was the same) by 0.04 eV (2.8%), and more held layers by 0.11 eV (7.6%), where the percentages are of those energies' mean size.", "method": "Plane-wave PAW DFT in our DFT code. rev-vdW-DF2 made the structures and vibrations, from starts that learned potentials proposed, and r²SCAN+rVV10, optB88-vdW and RPBE are single points on those structures. optB88-vdW is close kin to rev-vdW-DF2, so their agreement shows little. RPBE has no dispersion, so it binds large fragments too weakly, to the slab and to each other. A star marks what is adsorbed. Energies are electronic, with no zero-point energy unless they say so. PET-MAD ran with D3 dispersion. The slab is Al48Sc16, with its lowest 32 atoms held, in a cell of 1.16 nm² by 27.5 Å, with a dipole correction. Its k-mesh is 2×2 shifted for structures and 3×3 shifted for energies, which are extrapolated from a Gaussian smearing of 0.2 eV. Each energy had a search for lower electronic states. rev-vdW-DF2's also tested for a magnet, and the other methods have spin only where it found one. But r²SCAN+rVV10, which favours magnets, was tried with spin on this layer in any case. In a bond or a structure the slab's atoms are marked (s) and the layer's (l), and z is from the slab's highest atom under the layer alone. Atoms count as bonded within 1.22 times the sum of their covalent radii plus 0.1 Å, and hollows of different stacking aren't told apart. Wavenumbers are with the slab held still, so by the reduced mass the stretch of a bond to one of its atoms is too low, by up to about half where that atom is much the lighter. The layer is held still too, so the stretch of a heavy atom's bond to one of its light atoms can be several times too low. The layer serves as the surface. Its atoms stay near their places in the lowest arrangement found in which all touch the slab, and none of the slab's moves by over about 1.8 Å. Each energy is taken against that layer alone. Whatever the equation names is added to the whole layer. Whether such a layer would form, or last at a process's temperature, isn't tested here. Each reactant and product is at its lowest found, in a cell of its own with the whole layer.", "the_layer_alone_in_rev-vdW-DF2": {"copies_by_their_bonds": {"Sc to 3 Al": 8, "Sc to 1 Sc": 4}, "contacts_of_bonding_length_between_copies": {"Sc–Sc": 36}}, "search": "The learned potential PET-MAD began 18 scans and 40 guesses with the bonds half made, and refined the lowest. DFT tried 3 of its lowest paths, and a lower one may exist. Moves between sites are taken to be faster than the step.", "known_errors": ["Against 15 barriers of small molecules on Ru, Rh, Ir and NiAl, derived from measurements (three are those of functionals that match molecular beams, one of them RPBE), the mean absolute error was 0.41 eV (46% of the mean size) in rev-vdW-DF2, 0.50 (55%) in r²SCAN+rVV10, 0.35 (39%) in optB88-vdW and 0.16 (18%) in RPBE. On average rev-vdW-DF2 put the 7 from the gas 0.56 eV (77%) too low, the 5 splittings on the surface 0.29 eV (31%) too low and the 3 recombinations 0.28 eV (22%) too high. In rev-vdW-DF2, 29 differences between them of over 0.2 eV (0.87 on average) were 58% off, and 86% had the right sign. So rev-vdW-DF2 missed our pass mark (0.2 eV and 25%, with differences under 50% off and 85% right in sign). RPBE met it. Trends between faces are barely tested. No measured case had a halogen, a precursor or a large ligand, or was on Mo or a silicide.", "In all 26 whole reactions that were checked against tabulated enthalpies (of metal halides, carbonyls and RuO₄), all four methods put the way from the gaseous precursor to the film too far uphill, by a mean 1.6 to 1.9 eV a molecule (47% to 57% of the mean size). Their spread doesn't show this error, and how it's shared among the steps is unknown.", "That check is of clean faces. Among spectators only two values were checked, water's binding among O on Ru and CO's barrier to burning among O on Rh (with 0.44 of a layer, against the measured 0.5), and the mean absolute error was 0.18 eV (20% of the mean size) in rev-vdW-DF2, 0.33 (37%) in r²SCAN+rVV10, 0.18 (21%) in optB88-vdW and 0.27 (30%) in RPBE. These are too few for a pass.", "A lower arrangement may exist. A fragment that is no step's reactant has seldom had such a start.", "Of 161 random states and tops on covered faces, a search twice as long from another seed found one lower by over 0.1 eV for 29 (18%), by 1.12 eV at most, and only a higher one for 25. It found one for 1 of the 2 that had none.", "In 14 random cases with no spin in the narrower cells, VASP's r²SCAN+rVV10 gave the saddles' heights over their two ends within 0.008 eV of this program's on average (1.0% of their mean size), and 0.04 eV at worst."], "outcome": "The top is a saddle that was converged on DFT's forces, with a negative curvature along its mode. DFT relaxations from its two sides gave the structures before and after it. Those could stop at 0.05 eV/Å, so either may be a shelf and no true minimum.", "top_above_the_reactants_eV": {"covered": {"rev-vdW-DF2": 0.51, "r²SCAN+rVV10": 0.59, "optB88-vdW": 0.52, "RPBE": 0.81, "range": "0.30 eV, 49% of their mean size (0.08 eV without RPBE)"}, "clean": {"rev-vdW-DF2": 0.21, "r²SCAN+rVV10": 0.16, "optB88-vdW": 0.25, "RPBE": 0.3}}, "top_above_the_free_molecule_eV": {"covered": {"rev-vdW-DF2": -2.07, "r²SCAN+rVV10": -2.25, "optB88-vdW": -2.08, "RPBE": -1.01, "range": "1.24 eV, 67% of their mean size (0.18 eV without RPBE)", "signs": "agree"}, "clean": {"rev-vdW-DF2": -0.86, "r²SCAN+rVV10": -0.99, "optB88-vdW": -0.86, "RPBE": 0.1}}, "top_above_the_products_eV": {"covered": {"rev-vdW-DF2": 0.66, "r²SCAN+rVV10": 0.75, "optB88-vdW": 0.67, "RPBE": 0.77, "range": "0.11 eV, 15% of their mean size (0.09 eV without RPBE)"}, "clean": {"rev-vdW-DF2": 0.57, "r²SCAN+rVV10": 0.58, "optB88-vdW": 0.56, "RPBE": 0.58}}, "reaction_energy_eV": {"covered": {"rev-vdW-DF2": -0.15, "r²SCAN+rVV10": -0.15, "optB88-vdW": -0.15, "RPBE": 0.05, "range": "0.20 eV, 160% of their mean size (0.00 eV without RPBE)", "signs": "differ, but only by RPBE's"}, "clean": {"rev-vdW-DF2": -0.35, "r²SCAN+rVV10": -0.42, "optB88-vdW": -0.3, "RPBE": -0.28}}, "rise_of_the_top_from_the_clean_face_eV": {"rev-vdW-DF2": -1.21, "r²SCAN+rVV10": -1.26, "optB88-vdW": -1.22, "RPBE": -1.12, "range": "0.14 eV, 12% of their mean size (0.05 eV without RPBE)", "signs": "agree"}, "rates": {"about": "By transition-state theory, at kT/h over the highest in free energy of the top and the two sides, with no tunnelling, diffusion or count of equivalent paths. Where two fragments meet, a constant is per site, and is to be multiplied by both coverages. The adsorbate's atoms vibrate harmonically on a rigid slab, with imaginary modes and those under 50 cm⁻¹ raised to that, which understates the entropy of what is loosely bound. They leave out the layer's own vibrations and the entropy of its arrangements.", "°C": [200, 300, 400], "forward": {"rev-vdW-DF2_zero_point_change_to_the_top_eV": -0.06, "rev-vdW-DF2_prefactor_over_the_top_at_300_°C_per_s": "1.9e+13", "log10_rate_constant_per_s": {"rev-vdW-DF2": [8.5, 9.4, 10.0], "r²SCAN+rVV10": [7.6, 8.6, 9.3], "optB88-vdW": [8.3, 9.2, 9.9], "RPBE": [5.2, 6.7, 7.7], "range": [3.3, 2.7, 2.3], "range_without_RPBE": [0.9, 0.8, 0.7]}}, "backward": {"rev-vdW-DF2_zero_point_change_to_the_top_eV": -0.01, "rev-vdW-DF2_prefactor_over_the_top_at_300_°C_per_s": "3.6e+12", "log10_rate_constant_per_s": {"rev-vdW-DF2": [5.6, 6.8, 7.7], "r²SCAN+rVV10": [4.7, 6.1, 7.0], "optB88-vdW": [5.5, 6.8, 7.6], "RPBE": [4.5, 5.9, 6.9], "range": [1.1, 0.9, 0.8], "range_without_RPBE": [0.9, 0.7, 0.7]}}, "from_the_gas": {"about": "Of an ideal gas that is trapped at every collision, and then either leaves or takes this step, on 15 sites a nm².", "collisions_per_site_and_s_at_10_Pa": [9500.0, 8600.0, 8000.0], "log10_chance_per_collision": {"rev-vdW-DF2": [0.0, 0.0, 0.0], "r²SCAN+rVV10": [0.0, 0.0, 0.0], "optB88-vdW": [0.0, 0.0, 0.0], "RPBE": [0.0, 0.0, 0.0], "range": [0.0, 0.0, 0.0], "range_without_RPBE": [0.0, 0.0, 0.0]}}}, "in_rev-vdW-DF2": {"apart": {"Al(CH3)3*": "Al to 4 Sc; C to 1 Sc (×3)", "Al(CH3)2*": "Al to 4 Sc; C to 1 Sc (×2)", "CH3*": "C to 3 Sc"}, "along_the_path": {"before": {"eV_against_the_top_on_the_structures_mesh": -0.02, "parting_Al1–C10_Å": 2.19, "bonded": "Al to 4 Sc; C to 1 Sc (×2); C to 2 Sc; H to 1 Sc"}, "top": {"eV_against_the_top_on_the_structures_mesh": 0.0, "parting_Al1–C10_Å": 2.45, "bonded": "Al to 4 Sc; C to 1 Sc (×2); C to 3 Sc; H to 1 Sc"}, "after": {"eV_against_the_top_on_the_structures_mesh": -0.29, "parting_Al1–C10_Å": 3.61, "bonded": "Al to 4 Sc; C to 1 Sc; C to 3 Sc; H to 1 Sc (×2)"}}, "at_the_top": {"bonds_to_the_slab_Å": {"Al1–Sc(l)": [2.8, 2.83, 2.87, 2.91], "C2–Sc(l)": [2.77], "C6–Sc(l)": [2.38], "C10–Sc(l)": [2.5, 2.52, 2.72], "H13–Sc(l)": [2.29]}, "own_bonds_Å": {"Al1–C2": 2.04, "Al1–C6": 2.1, "Al1–C10": 2.45, "C10–H13": 1.14}, "bader_charge_e": -1.75, "bader_charges_e": {"Al1": 0.79, "C2": -0.7, "C6": -0.77, "C10": -0.75}, "work_function_eV": {"the_layer_alone": 3.72, "with_it": 3.34}, "wavenumbers_cm-1": "115i 80 99 104 138 165 179 226 238 256 285 307 407 466 523 535 551 565 590 646 657 1149 1162 1222 1340 1356 1377 1390 1416 1420 2436 2559 2772 2825 2839 2903 2931 2990 2993", "structure_Å": "Al1 0.00 0.00 4.57; C2 -1.51 -0.52 5.84; H3 -1.61 0.24 6.63; H4 -1.18 -1.46 6.31; H5 -2.55 -0.76 5.52; C6 1.78 0.21 5.66; H7 1.42 0.33 6.69; H8 2.43 -0.70 5.70; H9 2.42 1.11 5.48; C10 -1.33 2.02 4.23; H11 -2.45 2.09 4.42; H12 -0.93 2.22 5.24; H13 -1.02 2.99 3.71; Sc(l) 0.07 -1.74 2.23; Sc(l) 0.02 1.58 2.18; Sc(l) 2.59 0.02 3.43; Sc(l) -2.49 -0.01 3.30; Sc(l) -2.85 3.29 2.36"}}, "doubts": ["Some of these results are doubtful; see the notes after them."], "notes_on_the_results": {"doubts": ["Al(CH3)3* moves an atom of the slab or the layer by 0.96 Å, so it doesn't simply lie on the face as that was cut.", "Al(CH3)3* has a moment in r²SCAN+rVV10 that differs from rev-vdW-DF2's by over 2 μB, so that energy may include the slab's own magnetism.", "Al(CH3)3* had the program's warning on its electronic state: lower energy magnetic state.", "CH3* has a moment in r²SCAN+rVV10 that differs from rev-vdW-DF2's by over 2 μB, so that energy may include the slab's own magnetism.", "The layer alone has a moment in r²SCAN+rVV10 that differs from rev-vdW-DF2's by over 2 μB, so that energy may include the slab's own magnetism."]}, "run_times": ["a search for a fragment's layers with the learned potential PET-MAD (84 atoms): 1,214 s on 16 vCPUs (AMD EPYC).", "anneals by molecular dynamics, and relaxations with a learned potential, and not DFT (76 atoms): 94 s on one shared H100.", "relaxations with a learned potential, and not DFT (76 atoms): 1 s on one shared H100.", "rev-vdW-DF2 relaxation of a slab in our DFT code, 5 runs (76 atoms): 56 to 203 s each on 16 vCPUs (AMD EPYC).", "rev-vdW-DF2 single point on a slab in our DFT code, with a search for lower electronic states, 4 runs (76 to 89 atoms): 24 to 900 s each on 16 vCPUs (AMD EPYC, Intel Xeon).", "a search for a fragment's poses with the learned potential PET-MAD (89 atoms): 1,387 s on 16 vCPUs (Intel Xeon).", "a search for a step's saddles with the learned potential PET-MAD (89 atoms): 1,623 s on 16 vCPUs (AMD EPYC).", "rev-vdW-DF2 search for a saddle and its ends in our DFT code, with the learned potential PET-MAD choosing the steps (89 atoms): 1,272 s on 16 vCPUs (Intel Xeon).", "r²SCAN+rVV10 single point on a slab in our DFT code, with a search for lower electronic states, 4 runs (76 to 89 atoms): 132 to 4,419 s each on 16 vCPUs (AMD EPYC, Intel Xeon).", "optB88-vdW single point on a slab in our DFT code, with a search for lower electronic states, 2 runs (76 to 89 atoms): 48 to 66 s each on 16 vCPUs (AMD EPYC).", "RPBE single point on a slab in our DFT code, with a search for lower electronic states, 2 runs (76 to 89 atoms): 55 to 95 s each on 16 vCPUs (Intel Xeon).", "rev-vdW-DF2 force constants of an adsorbate by finite differences in our DFT code, 3 runs (89 atoms): 469 to 884 s each on 16 vCPUs (AMD EPYC, Intel Xeon)."]}